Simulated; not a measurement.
{"material": "amorphous SiO₂/largely crystalline HfO₂ with an oxide layer of 50% P and 50% Y", "family": "dipole layers between amorphous silica and largely crystalline hafnia", "design": {"dopant": "P", "codopant": "Y", "share": 50}, "added_cations_1e14_per_cm2": {"P": 3.63, "Y": 3.63}, "method": "Learned potentials made this structure. NEP89 quenched the two films, and PET-MAD relaxed them, and then, with every mass set to 25 u, melted the middle of the stack at 5000 K, held it at 3200 K for 4.5 ps, cooled it to 1400 K in 9 ps and then to 100 K, and relaxed it. r²SCAN at 500 eV (PAW, Γ point, dipole correction) then relaxed it for up to 12 steps, towards 0.12 eV/Å. Atoms tagged 0 stayed where the potentials put them, and those tagged 2 moved as one body. A threshold shift is the vacuum step of a blank, which is the same stack with a layer of HfO₂, less this stack's. In trials with P alone, no chain of bonds joined the silica to the hafnia in 3 of 16 cells. The shift of such a cell is that of two separate faces with the oxide between them, and not of a bonded gate stack.", "check_against_measurements": "This method missed its check: for six elements, differences between mean shifts were 0.32 V off, where 0.25 was allowed and predicting no change gives 0.44. That supports a large change's direction, and not its size. The other quantities are unchecked. No measured shift was compared for P. Measured with Y alone, in other stacks: −0.14 V for 0.1 nm of its oxide, and −0.22 V for 0.7 nm (Zheng et al., IEEE Transactions on Electron Devices, 2022).", "limits": "There is no silicon channel, gate metal or fixed charge, and the layer was put at the interface by hand. The potentials have no explicit long-range electrostatics. PET-MAD's energies favour large dipoles more than r²SCAN's do, so it probably exaggerates differences between layers. The slab's free faces can set its gap.", "note": "This is one small glass. Its step scatters by about 0.8 V from glass to glass, so only the mean of many is a prediction. A state's shares are as the DFT code divides it among the atoms, and another division would give other shares.", "caution": "Some of these results are doubtful; see the notes after them.", "zero_of_the_shifts": "The blank only adds HfO₂ to HfO₂, which should shift nothing, yet its vacuum step lies 0.26 ± 0.05 V from that of the stack with no layer, for an unknown cause. So the zero of these shifts is unsure by about that much, and those from the blank were mostly more negative than the measured ones.", "threshold_shift_of_all_cells_V": {"mean": -0.352, "standard_error": 0.103, "cells": 126, "mean_from_the_stack_with_no_layer": -0.091}, "r2SCAN": {"vacuum_step_hafnia_less_silica_eV": 1.467, "slab_gap_eV": 2.638, "highest_filled_state_shares": {"O": 0.96, "Si": 0.0, "Hf": 0.04, "Y": 0.0, "P": 0.0}, "lowest_empty_state_shares": {"O": 0.7, "Si": 0.25, "Hf": 0.01, "Y": 0.03, "P": 0.01}, "threshold_shift_V": -3.395, "largest_force_left_eV_per_angstrom": 0.117, "dopants": {"P": {"effective_coordination_number": 3.97, "oxygen_bond_angstrom": 1.536, "share_of_its_oxygens_on_Si": 0.12, "share_of_its_oxygens_on_Hf": 0.5}, "Y": {"effective_coordination_number": 5.4, "oxygen_bond_angstrom": 2.267, "share_of_its_oxygens_on_Si": 0.4, "share_of_its_oxygens_on_Hf": 0.45}}, "Si_O_Si_bridges": 43, "oxygens_on_one_Si": 10, "O_O_bonds": 0}, "structure_from_the_learned_potentials": {"cell_angstrom": [10.5, 10.5, 30.0], "elements": "O O O O Si O O Si Si Si O O Si O O O O Si Si O O O O O Si Si O Si O O O O O Si Si Si O Si Si Si Si O O O O O O Si O O O O O O O O O O Si Si Si O O Si O O Si O O O Si O O O O O Hf O O Hf O O O O Hf O O O O O O O Hf O Hf O Hf O O Hf O O Hf Hf Hf Hf O Hf Hf O O Hf O O Hf O O O O O O Hf Hf O Hf O O O O O Hf Hf Hf O O Hf O Hf O O Hf O O O O Y Y Y O P O O O P O O O O O P P O Y O O O O O", "tags": "101101000001100010010001011001010111111110001101100101011110111010010001211112222122122111112211122211121112211212122121211121121212222212211222111111111111111111111111", "positions_angstrom": [[2.905, 7.17, 10.026], [8.428, 9.501, 7.484], [1.286, 2.518, 9.644], [0.756, 5.807, 10.789], [6.46, 1.243, 6.007], [7.627, 5.848, 11.582], [7.334, 5.438, 5.724], [0.918, 10.482, 6.522], [5.293, 10.36, 8.252], [8.407, 6.592, 6.183], [3.147, 2.494, 6.09], [1.47, 7.482, 12.925], [7.095, 7.311, 11.169], [2.041, 4.934, 6.061], [6.105, 4.55, 7.974], [6.341, 0.931, 7.6], [5.104, 0.226, 9.789], [0.314, 2.493, 8.334], [7.405, 8.448, 8.179], [1.506, 10.477, 10.134], [0.814, 1.424, 7.244], [8.409, 8.034, 5.352], [5.873, 8.886, 7.791], [4.724, 5.338, 10.054], [0.693, 5.272, 6.928], [6.133, 0.821, 10.856], [5.48, 1.614, 12.116], [3.574, 0.929, 6.136], [9.287, 2.164, 8.727], [5.289, 2.974, 10.1], [3.861, 0.274, 7.611], [3.847, 2.004, 14.273], [2.281, 0.068, 5.624], [0.47, 9.556, 9.278], [3.09, 4.79, 13.123], [0.684, 6.104, 12.394], [6.222, 4.067, 12.601], [1.346, 6.775, 9.648], [9.037, 1.206, 10.008], [7.707, 4.791, 12.933], [2.531, 1.345, 13.632], [7.872, 6.982, 7.675], [10.147, 10.115, 5.573], [5.003, 0.852, 5.337], [6.658, 9.909, 11.42], [0.43, 8.082, 9.85], [0.218, 3.897, 7.593], [5.185, 3.214, 11.761], [2.702, 10.263, 13.931], [9.927, 5.966, 6.157], [1.153, 6.205, 8.156], [5.453, 7.505, 11.112], [7.592, 0.254, 5.347], [3.414, 4.628, 14.637], [3.555, 4.084, 8.101], [7.526, 1.492, 10.412], [3.684, 6.218, 12.413], [8.76, 3.568, 12.923], [1.212, 1.408, 10.827], [6.264, 4.364, 6.342], [4.157, 6.57, 10.874], [9.51, 10.218, 9.599], [9.799, 6.44, 13.11], [4.898, 4.13, 9.015], [10.089, 1.486, 11.3], [6.743, 2.852, 5.893], [3.355, 4.049, 6.475], [1.475, 4.804, 12.96], [0.94, 9.397, 7.726], [4.732, 4.597, 5.787], [8.635, 9.6, 5.874], [7.569, 8.093, 9.808], [4.488, 9.573, 22.847], [8.414, 7.749, 20.981], [4.033, 2.803, 18.49], [7.582, 5.474, 14.422], [8.05, 5.964, 16.314], [7.257, 0.827, 24.607], [1.96, 9.572, 22.641], [0.717, 2.574, 24.229], [7.257, 7.83, 24.619], [6.073, 10.023, 16.154], [7.257, 4.322, 24.613], [4.814, 4.328, 24.656], [1.391, 10.433, 15.748], [4.814, 7.822, 24.658], [4.493, 2.576, 22.842], [2.988, 7.924, 21.018], [2.823, 0.931, 16.781], [8.657, 4.53, 21.03], [1.625, 3.771, 17.338], [8.473, 6.55, 18.555], [5.962, 2.574, 24.236], [9.736, 9.573, 22.85], [10.453, 7.996, 14.383], [4.663, 5.365, 17.089], [3.301, 0.942, 18.836], [4.815, 0.826, 24.658], [7.208, 6.082, 22.658], [5.961, 9.573, 24.239], [1.348, 1.945, 19.087], [8.227, 9.658, 18.411], [4.278, 4.619, 19.224], [0.712, 6.074, 24.232], [9.31, 8.182, 19.37], [9.506, 0.972, 18.489], [5.851, 7.752, 19.354], [3.374, 7.824, 23.127], [5.957, 6.075, 24.239], [10.199, 10.207, 19.957], [3.283, 4.578, 20.944], [8.621, 7.826, 23.14], [9.494, 7.183, 15.906], [7.207, 9.575, 22.654], [7.517, 5.881, 20.466], [4.491, 6.076, 22.839], [10.07, 4.328, 24.66], [7.546, 8.115, 12.617], [2.01, 7.827, 24.605], [2.35, 9.512, 18.819], [9.737, 6.078, 22.846], [1.802, 6.002, 20.567], [3.95, 8.186, 19.251], [4.904, 10.153, 18.797], [3.377, 4.325, 23.124], [10.388, 0.33, 16.951], [6.45, 7.143, 16.696], [1.964, 2.576, 22.641], [3.09, 6.311, 19.03], [2.011, 4.321, 24.598], [1.514, 9.588, 20.648], [3.379, 0.824, 23.124], [8.625, 4.326, 23.139], [10.07, 0.826, 24.658], [9.74, 2.578, 22.846], [0.716, 9.572, 24.231], [0.615, 7.651, 20.088], [8.628, 0.825, 23.136], [2.01, 0.822, 24.595], [2.947, 0.546, 20.822], [6.371, 9.18, 17.839], [1.961, 6.08, 22.645], [10.068, 7.822, 24.663], [7.213, 2.58, 22.652], [4.221, 7.928, 17.187], [9.452, 1.649, 13.762], [3.338, 8.173, 13.913], [3.484, 3.202, 16.226], [7.638, 0.036, 13.569], [0.843, 3.33, 18.572], [10.253, 9.952, 14.29], [5.447, 9.355, 13.52], [1.174, 1.726, 14.497], [7.302, 2.618, 16.655], [5.79, 2.59, 16.321], [0.891, 4.467, 19.618], [1.644, 8.42, 15.449], [2.163, 1.626, 12.071], [6.06, 4.785, 19.773], [4.914, 6.753, 16.474], [6.818, 9.453, 12.879], [3.698, 3.697, 12.076], [5.809, 0.959, 14.726], [9.864, 2.996, 18.3], [7.784, 4.045, 16.887], [7.936, 2.015, 15.358], [4.646, 6.871, 15.006], [7.64, 1.711, 17.838]]}, "structure_after_r2SCAN": {"cell_angstrom": [10.5, 10.5, 30.0], "elements": "O O O O Si O O Si Si Si O O Si O O O O Si Si O O O O O Si Si O Si O O O O O Si Si Si O Si Si Si Si O O O O O O Si O O O O O O O O O O Si Si Si O O Si O O Si O O O Si O O O O O Hf O O Hf O O O O Hf O O O O O O O Hf O Hf O Hf O O Hf O O Hf Hf Hf Hf O Hf Hf O O Hf O O Hf O O O O O O Hf Hf O Hf O O O O O Hf Hf Hf O O Hf O Hf O O Hf O O O O Y Y Y O P O O O P O O O O O P P O Y O O O O O", "tags": "101101000001100010010001011001010111111110001101100101011110111010010001211112222122122111112211122211121112211212122121211121121212222212211222111111111111111111111111", "positions_angstrom": [[2.833, 7.166, 10.012], [8.428, 9.501, 7.484], [1.274, 2.514, 9.64], [0.624, 5.789, 10.742], [6.46, 1.243, 6.007], [7.512, 5.849, 11.577], [7.334, 5.438, 5.724], [0.918, 10.482, 6.522], [5.293, 10.36, 8.252], [8.407, 6.592, 6.183], [3.147, 2.494, 6.09], [1.278, 7.442, 12.867], [7.003, 7.32, 11.18], [2.041, 4.934, 6.061], [6.105, 4.55, 7.974], [6.341, 0.931, 7.6], [5.115, 0.194, 9.794], [0.314, 2.493, 8.334], [7.405, 8.448, 8.179], [1.446, 10.476, 10.134], [0.814, 1.424, 7.244], [8.409, 8.034, 5.352], [5.873, 8.886, 7.791], [4.7, 5.356, 10.024], [0.693, 5.272, 6.928], [6.113, 0.835, 10.869], [5.414, 1.625, 12.106], [3.574, 0.929, 6.136], [9.287, 2.164, 8.727], [5.252, 2.967, 10.085], [3.861, 0.274, 7.611], [3.6, 2.024, 14.239], [2.281, 0.068, 5.624], [0.421, 9.56, 9.275], [2.98, 4.774, 13.047], [0.536, 6.042, 12.361], [6.094, 4.1, 12.591], [1.277, 6.77, 9.656], [9.0, 1.218, 10.009], [7.584, 4.813, 12.975], [2.297, 1.337, 13.637], [7.872, 6.982, 7.675], [10.147, 10.115, 5.573], [5.003, 0.852, 5.337], [6.709, 9.973, 11.474], [0.359, 8.08, 9.824], [0.218, 3.897, 7.593], [5.099, 3.22, 11.746], [2.455, 10.264, 13.967], [9.927, 5.966, 6.157], [1.153, 6.205, 8.156], [5.368, 7.538, 11.068], [7.592, 0.254, 5.347], [3.275, 4.624, 14.561], [3.555, 4.084, 8.101], [7.478, 1.514, 10.362], [3.573, 6.206, 12.356], [8.59, 3.541, 12.985], [1.133, 1.411, 10.828], [6.264, 4.364, 6.342], [4.094, 6.572, 10.851], [9.46, 10.223, 9.582], [9.639, 6.314, 13.081], [4.898, 4.13, 9.015], [10.027, 1.504, 11.285], [6.743, 2.852, 5.893], [3.355, 4.049, 6.475], [1.367, 4.751, 12.872], [0.94, 9.397, 7.726], [4.732, 4.597, 5.787], [8.635, 9.6, 5.874], [7.521, 8.098, 9.813], [3.865, 9.744, 22.755], [7.844, 7.934, 20.873], [3.549, 2.878, 18.447], [7.389, 5.522, 14.425], [7.709, 6.09, 16.373], [6.634, 0.997, 24.515], [1.336, 9.742, 22.549], [0.094, 2.744, 24.137], [6.633, 8.0, 24.527], [5.523, 10.017, 16.091], [6.633, 4.493, 24.521], [4.19, 4.498, 24.564], [1.084, 10.397, 15.724], [4.19, 7.992, 24.566], [3.869, 2.746, 22.75], [2.437, 8.068, 20.909], [2.437, 1.005, 16.701], [8.071, 4.725, 20.925], [1.274, 3.915, 17.19], [8.005, 6.675, 18.452], [5.339, 2.744, 24.144], [9.112, 9.743, 22.758], [10.196, 7.958, 14.326], [4.235, 5.437, 17.076], [2.829, 1.028, 18.767], [4.192, 0.996, 24.566], [6.585, 6.253, 22.566], [5.337, 9.744, 24.147], [0.768, 2.036, 18.858], [7.778, 9.772, 18.209], [3.707, 4.719, 19.168], [0.088, 6.244, 24.14], [8.791, 8.33, 19.293], [9.124, 1.101, 18.281], [5.338, 7.848, 19.284], [2.751, 7.994, 23.035], [5.333, 6.245, 24.147], [9.719, 10.327, 19.77], [2.67, 4.707, 20.859], [7.998, 7.996, 23.048], [9.148, 7.295, 15.847], [6.583, 9.746, 22.562], [6.909, 6.066, 20.413], [3.868, 6.246, 22.747], [9.446, 4.498, 24.568], [7.396, 8.111, 12.655], [1.387, 7.997, 24.513], [1.839, 9.607, 18.684], [9.114, 6.248, 22.754], [1.212, 6.098, 20.465], [3.414, 8.27, 19.147], [4.407, 10.246, 18.734], [2.754, 4.495, 23.032], [9.94, 0.49, 16.663], [6.054, 7.208, 16.679], [1.34, 2.747, 22.549], [2.525, 6.422, 18.943], [1.387, 4.491, 24.506], [0.988, 9.693, 20.552], [2.756, 0.994, 23.032], [8.002, 4.496, 23.047], [9.447, 0.996, 24.566], [9.116, 2.748, 22.754], [0.092, 9.742, 24.139], [0.068, 7.766, 19.999], [8.004, 0.996, 23.044], [1.387, 0.992, 24.503], [2.357, 0.691, 20.702], [5.889, 9.265, 17.809], [1.338, 6.251, 22.553], [9.445, 7.992, 24.571], [6.589, 2.75, 22.56], [3.793, 7.977, 17.093], [9.18, 1.648, 13.974], [3.095, 8.191, 13.883], [3.143, 3.236, 16.174], [7.409, -0.019, 13.748], [0.368, 3.465, 18.332], [10.038, 9.906, 14.155], [5.224, 9.345, 13.391], [0.92, 1.724, 14.438], [6.854, 2.744, 16.672], [5.361, 2.598, 16.313], [0.353, 4.566, 19.409], [1.349, 8.387, 15.41], [2.097, 1.597, 12.053], [5.444, 4.937, 19.789], [4.535, 6.797, 16.443], [6.657, 9.45, 12.924], [3.598, 3.69, 11.992], [5.512, 0.994, 14.711], [9.434, 3.151, 17.877], [7.196, 4.204, 16.902], [7.541, 2.151, 15.392], [4.349, 6.878, 14.958], [7.212, 1.848, 17.855]]}, "notes_on_the_results": {"known_limit": "The melt's height was fixed by an assumed volume for each oxide, mostly near its crystal's, so the added thickness largely repeats that input, and says little about which volumes suit a glass. Also, the blank's own HfO₂ opens about two Si–O–Si bridges a cell, and leaves about four more oxygens on one Si, so a gain in bridges against the blank needn't mean that a layer makes any. "}, "run_times": ["melt and quench of 2 cells with the learned potential PET-MAD, 64 runs (168 atoms): 2,067 to 4,628 s each on 4 vCPUs (AMD EPYC, Intel Xeon).", "r²SCAN relaxation, 128 runs (168 atoms): 126 to 1,154 s each on 16 vCPUs (AMD EPYC, Intel Xeon).", "HSE06 single point, 4 runs (168 atoms): 426 to 1,003 s each on 16 vCPUs (AMD EPYC, Intel Xeon)."]}